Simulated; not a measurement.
{"title": "SiH₃CH₃(g) → SiH₂CH₃* + H*, at two neighbouring atoms of a step's edge (bare Si and bare Si) on otherwise H-covered Si(001)-2×1 with unrebonded SB steps", "sort": "dissociative adsorption", "process": "epitaxy on Si from the vapour, or its doping, pretreatment or contamination", "equation": "SiH₃CH₃(g) → SiH₂CH₃* + H*", "surface": "H-covered Si(001)-2×1 with unrebonded SB steps: a strip of the top layer, three dimers long, that repeats every eight surface spacings. The steps cross its dimer rows, and each atom of their edges keeps a dangling bond. Each dangling bond bears H, except at the reacting site. The site is two neighbouring atoms of a step's edge (Si and Si), which are bare. What it costs to uncover a site isn't counted. In the equation, * marks a group on the surface.", "molecules": ["methylsilane"], "series": [{"series": "dissociative adsorption, as the face changes (reaction: SiH₃CH₃(g) → SiH₂CH₃* + H*; crystal: Si; cover of the other sites: H)", "what_changes": "the face", "here": "(001)-2×1 with unrebonded SB steps, at two neighbouring atoms of a step's edge (bare Si and bare Si)"}, {"series": "dissociative adsorption, as the reaction changes (crystal: Si; face: (001)-2×1 with unrebonded SB steps; cover of the other sites: H; at two neighbouring atoms of a step's edge (bare Si and bare Si))", "what_changes": "the reaction", "here": "SiH₃CH₃(g) → SiH₂CH₃* + H*"}], "method": {"slab": "The slab has 7 atomic layers, and was built at the bulk's r²SCAN+rVV10 lattice constants. Its lowest two layers are held, as is the underside's ending of H. The top's reconstruction and cover were chosen, and weren't tested against others. For this record DFT relaxed all but the 128 held atoms of the slab's 302 (Si₂₀₄H₉₈), in a periodic cell of 15.37 by 30.75 Å at 90° (4.73 nm²) that is 27.5 Å high.", "dft": "Plane-wave PAW DFT in our DFT code, with a cutoff of 510 eV (around which the plane waves fade out), the single k-point (0.25, 0.25), Gaussian smearing of 0.02 eV and a dipole correction. Each gas is one molecule in a box, at the same cutoff. Structures were converged on r²SCAN+rVV10's own forces, to 0.03 eV/Å unless a doubt says otherwise, by our optimiser, in which a learned potential only chooses the next point. Each energy is then a single point with a search for lower electronic states, magnetic ones included. The values in HSE06-D3(BJ), rev-vdW-DF2 and RPBE are such single points on r²SCAN+rVV10's structures, and not those methods' own minima or saddles. RPBE has no dispersion term, so can put a state that dispersion binds, as it does a large adsorbed molecule, far too high.", "search": "Paths were searched with the potential PET-MAD (PET-MAD-S 1.6, learned from r²SCAN without spin), with D3(BJ) added. From 2 choices of reacting atoms it relaxed 107 poses with the bonds half made, tried to climb from 16 of them to saddles, and drove the bonds from 10 other starts, and found 7 paths, repeats included. DFT puts this surface lowest with parallel spins on its two bare atoms, but the potential knows no spin and searched on the closed shell's structure, so a radical's route could have been missed. 2 of the lowest paths were then tried in DFT. The record gives one that runs downhill from the gas if there is one, and otherwise the lowest, preferring those without side reactions. Each saddle has a negative curvature in DFT, and was followed down on both sides. A lower path, or another reaction altogether, may exist. Any barrier between the gas and the path's start wasn't searched for in DFT.", "zero_point_terms": "They are harmonic, from the vibrations of 17 atoms at and around the reacting bonds, with all the others held. Each is for r²SCAN+rVV10's own states, and needn't suit a method whose value is between others."}, "known_errors": ["This sort of step missed our check against measurements. Against 3 measured activation energies of hydrides' and HCl's sticking on Si(001) and Ge(001), with zero-point terms added and the lowest of our mechanisms for each, r²SCAN+rVV10 was off by 0.33 eV on average (98% of their mean size), and too low in each. On the same structures the error was 0.26 eV (77%) in HSE06-D3(BJ), 0.21 eV (62%) in rev-vdW-DF2, 0.19 eV (57%) in RPBE. An apparent activation energy of sticking is only a rough measure of the saddle's energy from the gas.", "In 94 random steps of this kind, a second search with two to four times the tries found a path more than 0.1 eV lower, or one with no barrier, in 6, where barriers averaged 1.0 eV. Six slower ones hadn't ended, and neither search can find a mechanism that wasn't among its routes.", "On our structures, mostly of non-metals, VASP's single points repeated 133 of r²SCAN+rVV10's barriers to 0.008 eV on average (1% of their mean size), and 159 reaction energies to 0.012 eV (1%). A finer k-mesh moved such values by under 0.01 eV on average (under 1%), and by 0.17 eV at most.", "Energies are electronic ones, extrapolated to no smearing, with no zero-point, thermal or entropy terms and no spin–orbit coupling. They hold for this slab and coverage, and the slab's size wasn't varied for this case."], "doubts": ["Some of these results are doubtful; see the notes after them."], "reacting_bonds": {"site_and_mechanism": "SiH₂CH₃ goes to a surface Si atom and H to the other", "bonds_to_form": ["Si303–Si27", "H308–Si28"], "bonds_to_break": ["Si303–H308"]}, "outcome": "One saddle was found on the path.", "values": [{"quantity": "barrier", "definition": "The energy of the saddle less that of the path's start.", "eV": {"r²SCAN+rVV10": 0.15, "HSE06-D3(BJ)": 0.18, "rev-vdW-DF2": 0.16, "RPBE": 0.13}, "agreement": "The slab's 3 methods with dispersion span 0.03 eV, or 20% of r²SCAN+rVV10's value.", "zero_point_term_to_add_eV": {"r²SCAN+rVV10": -0.04}}, {"quantity": "saddle's energy from the gas", "definition": "The energy of the saddle less that of the reactants apart. It's negative where the saddle lies below the gas's level.", "eV": {"r²SCAN+rVV10": -0.12, "HSE06-D3(BJ)": -0.27, "rev-vdW-DF2": -0.31, "RPBE": 0.42}, "agreement": "The slab's 3 methods with dispersion agree on the sign, and span 0.19 eV, or 158% of r²SCAN+rVV10's value. RPBE, without dispersion, has the opposite sign to r²SCAN+rVV10.", "zero_point_term_to_add_eV": {"r²SCAN+rVV10": -0.02}}, {"quantity": "reverse barrier", "definition": "The energy of the saddle less that of the path's end.", "eV": {"r²SCAN+rVV10": 2.25, "HSE06-D3(BJ)": 2.29, "rev-vdW-DF2": 2.06, "RPBE": 2.07}, "agreement": "The slab's 3 methods with dispersion span 0.23 eV, or 10% of r²SCAN+rVV10's value.", "zero_point_term_to_add_eV": {"r²SCAN+rVV10": -0.07}}, {"quantity": "largest rise", "definition": "Each method's own largest rise from one state to a later one, between the reactants and the products, among the states that it calculated. In r²SCAN+rVV10 it's from the path's start to the saddle.", "eV": {"r²SCAN+rVV10": 0.15, "HSE06-D3(BJ)": 0.18, "rev-vdW-DF2": 0.16, "RPBE": 0.42}, "agreement": "The slab's 3 methods with dispersion span 0.03 eV, or 20% of r²SCAN+rVV10's value.", "zero_point_term_to_add_eV": {"r²SCAN+rVV10": -0.04}}, {"quantity": "adsorption energy", "definition": "The energy of the path's start less that of the reactants apart. It's negative where the gas binds, before it reacts. Only places near the reacting sites were searched.", "eV": {"r²SCAN+rVV10": -0.27, "HSE06-D3(BJ)": -0.45, "rev-vdW-DF2": -0.47, "RPBE": 0.29}, "agreement": "The slab's 3 methods with dispersion agree on the sign, and span 0.20 eV, or 74% of r²SCAN+rVV10's value. RPBE, without dispersion, has the opposite sign to r²SCAN+rVV10.", "zero_point_term_to_add_eV": {"r²SCAN+rVV10": 0.02}}, {"quantity": "reaction energy", "definition": "The energy of the path's end less that of the reactants apart. It's negative where the step releases energy. The product is the minimum in which this path ends, and may not be the lowest.", "eV": {"r²SCAN+rVV10": -2.37, "HSE06-D3(BJ)": -2.56, "rev-vdW-DF2": -2.38, "RPBE": -1.64}, "agreement": "The slab's 3 methods with dispersion agree on the sign, and span 0.19 eV, or 8% of r²SCAN+rVV10's value. RPBE, without dispersion, has the same sign as r²SCAN+rVV10.", "zero_point_term_to_add_eV": {"r²SCAN+rVV10": 0.05}}], "rate_constants": {"about": "log₁₀ of rates in s⁻¹ over one saddle at one site, by harmonic transition-state theory. Each takes its method's energies, and r²SCAN+rVV10's quantum vibrations of the atoms that the zero-point terms cover, with those under 50 cm⁻¹ raised to that. The spread is that of the methods with dispersion. It isn't the whole error, since tunnelling, other paths, anharmonic motion and the other atoms' entropy are left out. None is given where a barrier is too low for the theory, or from a molecule that the method binds by under 3kT. They haven't been checked against measurements, and aren't rates of growth or etching.", "tables": [{"of": "From the gas over the saddle. It's for a free site and an ideal gas at 1 Torr, and holds while adsorbed molecules mostly desorb again. None is given where they would mostly fill the site.", "rates": [{"celsius": 400, "log10_per_second": {"r²SCAN+rVV10": 2.3, "HSE06-D3(BJ)": 3.4, "rev-vdW-DF2": 3.7, "RPBE": -1.8}, "spread_in_decades": 1.4}, {"celsius": 600, "log10_per_second": {"r²SCAN+rVV10": 2.2, "HSE06-D3(BJ)": 3.0, "rev-vdW-DF2": 3.3, "RPBE": -1.0}, "spread_in_decades": 1.1}, {"celsius": 800, "log10_per_second": {"r²SCAN+rVV10": 2.2, "HSE06-D3(BJ)": 2.9, "rev-vdW-DF2": 3.1, "RPBE": -0.4}, "spread_in_decades": 0.9}, {"celsius": 1000, "log10_per_second": {"r²SCAN+rVV10": 2.2, "HSE06-D3(BJ)": 2.8, "rev-vdW-DF2": 3.0, "RPBE": 0.1}, "spread_in_decades": 0.8}]}, {"of": "From the path's start over the saddle. The molecule can desorb instead, so this doesn't rank gases by how readily they react.", "rates": [{"celsius": 400, "log10_per_second": {"r²SCAN+rVV10": 11.4, "HSE06-D3(BJ)": 11.2, "rev-vdW-DF2": 11.3, "RPBE": null}, "spread_in_decades": 0.2}, {"celsius": 600, "log10_per_second": {"r²SCAN+rVV10": 11.6, "HSE06-D3(BJ)": 11.4, "rev-vdW-DF2": 11.5, "RPBE": null}, "spread_in_decades": 0.2}, {"celsius": 800, "log10_per_second": {"r²SCAN+rVV10": null, "HSE06-D3(BJ)": 11.6, "rev-vdW-DF2": 11.7, "RPBE": null}}, {"celsius": 1000, "log10_per_second": {"r²SCAN+rVV10": null, "HSE06-D3(BJ)": 11.7, "rev-vdW-DF2": 11.8, "RPBE": null}}]}, {"of": "Backwards from the path's end over the saddle.", "rates": [{"celsius": 400, "log10_per_second": {"r²SCAN+rVV10": -3.4, "HSE06-D3(BJ)": -3.6, "rev-vdW-DF2": -1.9, "RPBE": -2.0}, "spread_in_decades": 1.7}, {"celsius": 600, "log10_per_second": {"r²SCAN+rVV10": 0.4, "HSE06-D3(BJ)": 0.2, "rev-vdW-DF2": 1.5, "RPBE": 1.5}, "spread_in_decades": 1.3}, {"celsius": 800, "log10_per_second": {"r²SCAN+rVV10": 2.8, "HSE06-D3(BJ)": 2.6, "rev-vdW-DF2": 3.7, "RPBE": 3.7}, "spread_in_decades": 1.1}, {"celsius": 1000, "log10_per_second": {"r²SCAN+rVV10": 4.5, "HSE06-D3(BJ)": 4.3, "rev-vdW-DF2": 5.2, "RPBE": 5.2}, "spread_in_decades": 0.9}]}]}, "states": {"about": "All of these are r²SCAN+rVV10's, unless a key names another method. An atom's number is its place in the cell, and a bonded neighbour is any atom within about 1.3 times the sum of the covalent radii, which at a saddle can be a mere contact. Energies count from the surface before the step, with any arriving gas far away. An imaginary wavenumber is from DFT's curvature along a direction that the optimiser's model gave, so its size is a lower limit. Stiff vibrations are the harmonic ones above 1300 cm⁻¹, of the atoms around the reacting bonds alone. Bader's charges are left out where their basins were doubtful, and on a slab with covalent bonds between like atoms, where their signs can mislead. Löwdin's are on another scale, and are too positive by the electrons that their orbitals miss, as their mean shows. Atoms' moments are Hirshfeld's. A slab's gap and edges are those of the whole thin slab at its k-points, surface states and underside included, so they aren't the material's own. Those points omit Γ, so they can overstate even the slab's gap, and serve only to compare states. Where a molecule has no bound empty level, its LUMO is a state of its box. The dipole is the whole cell's, and is positive where its positive end is on top.", "in_order": [{"state": "the surface before the step", "is": "a minimum", "stiff_vibrations_per_cm": [2158, 2165], "bonded_neighbours_Å": {"Si27": "Si59 2.32, Si3 2.34, Si58 2.35", "Si28": "Si59 2.32, Si4 2.34, Si60 2.35"}, "loewdin_charges_e": {"Si27": 0.01, "Si28": 0.01, "mean of all atoms": 0.04}, "moments_muB": {"cell": -2.0, "Si27": -0.59, "Si28": -0.59}, "gap_eV": {"r²SCAN+rVV10": 1.11, "HSE06-D3(BJ)": 1.45}, "band_edges_from_the_vacuum_eV": {"r²SCAN+rVV10": {"highest_filled": -5.06, "lowest_empty": -3.95}, "HSE06-D3(BJ)": {"highest_filled": -5.25, "lowest_empty": -3.8}}, "dipole_e_Å": 0.43}, {"state": "the arriving gas", "is": "a molecule of SiCH₆", "lengths_Å": {"Si303–H308": 1.48}, "stiff_vibrations_per_cm": [1457, 1458, 2216, 2217, 2221, 3039, 3117, 3118], "bonded_neighbours_Å": {"Si303": "H310 1.48, H309 1.48, H308 1.48, C304 1.87", "H308": "Si303 1.48"}, "loewdin_charges_e": {"Si303": 0.74, "H308": -0.1, "mean of all atoms": 0.04}, "homo_lumo_gap_eV": {"r²SCAN+rVV10": 8.06, "HSE06-D3(BJ)": 8.33}}, {"state": "the path's start", "is": "a minimum", "energy_eV": -0.27, "lengths_Å": {"Si303–Si27": 3.91, "H308–Si28": 1.73, "Si303–H308": 1.59}, "bonded_neighbours_Å": {"Si27": "Si59 2.35, Si3 2.38, Si58 2.39", "Si28": "H308 1.73, Si59 2.32, Si4 2.35, Si60 2.37", "Si303": "H310 1.47, H309 1.48, H308 1.59, C304 1.85", "H308": "Si303 1.59, Si28 1.73"}, "loewdin_charges_e": {"Si27": -0.25, "Si28": 0.23, "Si303": 0.84, "H308": -0.1, "mean of all atoms": 0.04}, "gap_eV": {"r²SCAN+rVV10": 1.07, "HSE06-D3(BJ)": 1.48}, "dipole_e_Å": 0.78}, {"state": "the saddle", "is": "a saddle", "energy_eV": -0.12, "lengths_Å": {"Si303–Si27": 3.17, "H308–Si28": 1.68, "Si303–H308": 1.7}, "angles_deg": {"H308–Si303–Si27": 69, "Si303–H308–Si28": 146}, "imaginary_wavenumber_per_cm": 114, "bonded_neighbours_Å": {"Si27": "Si59 2.32, Si3 2.36, Si58 2.41", "Si28": "H308 1.68, Si59 2.31, Si4 2.35, Si60 2.37", "Si303": "H309 1.48, H310 1.48, H308 1.70, C304 1.88", "H308": "Si28 1.68, Si303 1.70"}, "loewdin_charges_e": {"Si27": -0.17, "Si28": 0.18, "Si303": 0.74, "H308": -0.1, "mean of all atoms": 0.04}, "gap_eV": {"r²SCAN+rVV10": 1.23, "HSE06-D3(BJ)": 1.59}, "dipole_e_Å": 0.6}, {"state": "the path's end", "is": "a minimum", "energy_eV": -2.37, "lengths_Å": {"Si303–Si27": 2.35, "H308–Si28": 1.5, "Si303–H308": 4.32}, "bonded_neighbours_Å": {"Si27": "Si303 2.35, Si59 2.36, Si3 2.36, Si58 2.36", "Si28": "H308 1.50, Si59 2.34, Si4 2.36, Si60 2.37", "Si303": "H309 1.49, H310 1.49, C304 1.87, Si27 2.35", "H308": "Si28 1.50"}, "loewdin_charges_e": {"Si27": -0.03, "Si28": 0.13, "Si303": 0.59, "H308": -0.06, "mean of all atoms": 0.04}, "gap_eV": {"r²SCAN+rVV10": 1.97, "HSE06-D3(BJ)": 2.43}, "dipole_e_Å": 0.51}]}, "structures": {"about": "Positions in Å of the reacting groups and the atoms that hold them, with the vacuum along +z. The slab is periodic in its plane, so two bonded atoms may be printed a cell apart. The minima and saddles are r²SCAN+rVV10's.", "the path's start": "Si3 8.34 15.30 14.94; Si4 10.75 15.44 14.97; Si27 7.77 13.19 13.99; Si28 11.39 13.68 13.56; Si58 5.87 13.48 12.56; Si59 9.43 13.41 12.34; Si60 13.49 13.44 12.49; Si303 10.87 11.98 16.04; C304 12.61 11.82 16.66; H305 12.60 11.52 17.71; H306 13.16 11.08 16.09; H307 13.13 12.78 16.59; H308 11.06 12.26 14.49; H309 10.06 10.75 16.05; H310 10.13 13.12 16.61", "the saddle": "Si3 8.37 15.35 14.94; Si4 10.78 15.44 14.96; Si27 7.88 13.28 13.91; Si28 11.38 13.62 13.61; Si58 5.87 13.44 12.59; Si59 9.51 13.44 12.26; Si60 13.48 13.43 12.52; Si303 9.91 12.00 15.99; C304 11.57 11.84 16.84; H305 11.42 11.48 17.86; H306 12.22 11.14 16.32; H307 12.07 12.81 16.89; H308 10.70 12.41 14.53; H309 9.24 10.69 15.89; H310 9.14 13.02 16.75", "the path's end": "Si3 8.41 15.46 14.97; Si4 10.81 15.41 14.99; Si27 7.72 13.52 13.81; Si28 11.46 13.48 13.79; Si58 5.76 13.51 12.49; Si59 9.59 13.35 12.39; Si60 13.45 13.48 12.50; Si303 7.27 12.13 15.65; C304 8.81 11.51 16.52; H305 8.55 10.91 17.39; H306 9.42 10.90 15.85; H307 9.41 12.36 16.86; H308 11.48 12.28 14.68; H309 6.34 11.03 15.27; H310 6.49 13.03 16.55"}, "notes_on_the_results": {"doubts": ["The total spin changes between the reactants apart and the path's start. The crossing between the spin states wasn't calculated, and may lie higher or slow the step."]}, "run_times": ["relaxations with the learned potential PET-MAD and D3(BJ) (302 atoms): 51 s on 8 vCPUs (AMD EPYC).", "r²SCAN+rVV10 relaxation in our DFT code, with the learned potential PET-MAD choosing the steps, 2 runs (302 atoms): 612 to 679 s each on 16 vCPUs (AMD EPYC).", "a run of our DFT code that needed more memory, 3 runs (302 to 310 atoms): 213 to 868 s each on 16 vCPUs (AMD EPYC).", "r²SCAN+rVV10 single point in our DFT code, with a search for lower electronic states, 9 runs (302 to 310 atoms): 296 to 634 s each on 32 vCPUs (AMD EPYC, Intel Xeon).", "r²SCAN+rVV10 single point in our DFT code, with a search for lower electronic states (302 atoms): 1,069 s on 16 vCPUs (AMD EPYC).", "search for the step's paths with the learned potential PET-MAD and D3(BJ) (310 atoms): 5,068 s on 16 vCPUs (Intel Xeon).", "r²SCAN+rVV10 relaxation in our DFT code, with the learned potential PET-MAD choosing the steps, 5 runs (302 to 310 atoms): 468 to 1,375 s each on 32 vCPUs (AMD EPYC, Intel Xeon).", "r²SCAN+rVV10 relaxation of a molecule in our DFT code, with the learned potential PET-MAD choosing the steps (8 atoms): 19 s on 8 vCPUs (AMD EPYC).", "r²SCAN+rVV10 single point of a molecule in our DFT code, with a search for lower electronic states (8 atoms): 18 s on 8 vCPUs (AMD EPYC).", "r²SCAN+rVV10 search for saddles and their ends in our DFT code, with the learned potential PET-MAD choosing the steps (310 atoms): 4,187 s on 32 vCPUs (AMD EPYC).", "rev-vdW-DF2 single point of a molecule in our DFT code, with a search for lower electronic states (8 atoms): 14 s on 8 vCPUs (AMD EPYC).", "RPBE single point of a molecule in our DFT code, with a search for lower electronic states (8 atoms): 9 s on 8 vCPUs (AMD EPYC).", "HSE06-D3(BJ) single point of a molecule in our DFT code, with a search for lower electronic states (8 atoms): 14 s on 8 vCPUs (AMD EPYC).", "rev-vdW-DF2 single point in our DFT code, with a search for lower electronic states (302 atoms): 526 s on 32 vCPUs (AMD EPYC).", "RPBE single point in our DFT code, with a search for lower electronic states (302 atoms): 393 s on 32 vCPUs (Intel Xeon).", "HSE06-D3(BJ) single point in our DFT code, with a search for lower electronic states (302 atoms): 43 s on one H200.", "rev-vdW-DF2 single points on 3 structures in our DFT code, with a search for lower electronic states (310 atoms): 683 s on 32 vCPUs (AMD EPYC).", "RPBE single points on 3 structures in our DFT code, with a search for lower electronic states (310 atoms): 536 s on 32 vCPUs (AMD EPYC).", "HSE06-D3(BJ) single points on 3 structures in our DFT code, with a search for lower electronic states (310 atoms): 141 s on one H200.", "r²SCAN+rVV10 force constants by finite differences in our DFT code, 3 runs (310 atoms): 5,521 to 6,555 s each on 16 vCPUs (AMD EPYC, Intel Xeon).", "r²SCAN+rVV10 force constants by finite differences in our DFT code (8 atoms): 98 s on 8 vCPUs (AMD EPYC).", "r²SCAN+rVV10 force constants by finite differences in our DFT code (302 atoms): 2,701 s on 32 vCPUs (AMD EPYC)."]}